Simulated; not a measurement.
{"formula": "CuNb3O8", "space_group": "P2_1/c", "property": "relaxed structure and ground state", "method": {"name": "LDA", "program": "dft", "in_general": "The crystal is relaxed with density functional theory in a plane-wave PAW code, using LDA, the local density approximation, with spin. DFT starts from a learned potential's guess (PET-MAD or PET-OMat) where that lies near the starting structure, and from the starting structure too where the guess goes far. A few collinear magnetic orders are tried wherever a moment survives, and the relaxation keeps the starting symmetry unless such an order lowers it. All this is at 0 K, for perfectly ordered crystals, without zero-point energy, spin–orbit coupling, a Hubbard U or long-range dispersion forces.", "caveats": ["Its PAW files were made for PBE, and in tests two programs' LDA formation energies typically differed by 0.01 eV per atom, and by 0.02 in oxides."]}, "values": {"volume_Å3_per_atom": 11.04, "density_g_per_cm3": 5.89, "formation_energy_eV_per_atom": -2.658, "band_gap_eV": 0.79, "least_direct_gap_eV": 0.89, "magnetic_order": "none"}, "structure": {"cell": {"a": 7.392, "b": 4.997, "c": 15.052, "beta": 107.58}, "sites": [["Cu", "4e", 0.2491, 0.2475, 0.0828], ["Nb", "4e", 0.0136, 0.7513, 0.1629], ["Nb", "4e", 0.244, 0.7547, 0.4236], ["Nb", "4e", 0.4917, 0.2429, 0.3327], ["O", "4e", 0.0099, 0.0804, 0.0983], ["O", "4e", 0.0864, 0.5759, 0.7855], ["O", "4e", 0.1488, 0.0838, 0.4558], ["O", "4e", 0.2363, 0.604, 0.155], ["O", "4e", 0.2734, 0.0738, 0.8455], ["O", "4e", 0.3504, 0.5994, 0.5391], ["O", "4e", 0.4142, 0.0784, 0.2157], ["O", "4e", 0.4602, 0.5719, 0.9001]], "relaxed_in": "LDA", "starting_structure": "a calculated one from the Materials Project", "before_relaxation": {"space_group": "P2_1/c", "cell": {"a": 7.662, "b": 5.101, "c": 15.563, "beta": 107.17}, "sites": [["Cu", "4e", 0.2339, 0.2418, 0.0778], ["Nb", "4e", 0.0171, 0.7404, 0.1649], ["Nb", "4e", 0.2486, 0.7458, 0.4241], ["Nb", "4e", 0.492, 0.2355, 0.3327], ["O", "4e", 0.0027, 0.067, 0.0993], ["O", "4e", 0.0844, 0.585, 0.784], ["O", "4e", 0.1484, 0.0722, 0.4522], ["O", "4e", 0.2338, 0.5978, 0.1534], ["O", "4e", 0.2803, 0.0804, 0.8453], ["O", "4e", 0.348, 0.5996, 0.5389], ["O", "4e", 0.4165, 0.0695, 0.2192], ["O", "4e", 0.4578, 0.5749, 0.9]]}}, "notes_on_the_results": {"notes": ["Relaxed CuNb₃O₈: space group P2_1/c, 48 atoms in the primitive cell, 11.04 Å³ per atom, 5.89 g/cm³", "Neighbours: Cu has 6 O at 2.01 to 2.27 Å [CuO₆ octahedron, uneven bonds, angles 78 to 101°]. Nb1, Nb2 and Nb3 have 6 O at 1.84 to 2.26 Å [NbO₆ octahedron, uneven bonds, angles 77 to 106°]. O1, O3 and O7 have 2 Nb at 1.87 to 2.03 Å and 1 Cu at 2.01 to 2.18 Å. O2 and O5 have 3 Nb at 1.91 to 2.26 Å. O4 and O6 have 2 Nb (1 at 1.84 to 1.85 and 1 at 2.08 Å) and 1 Cu at 2.07 to 2.10 Å. O8 has 2 Nb at 1.92 and 1.94 Å (134° apart) and 1 Cu at 2.27 Å. The shortest Cu–Nb distance is 3.15 Å and Nb–Nb 3.16 Å.", "Formation energy: −2.658 eV per atom, from fcc Cu (space group Fm-3m), bcc Nb (space group Im-3m) and O₂ molecules.", "Magnetism: no moments. No lower state came from starting with parallel or opposed spins.", "Band gap (LDA): 0.79 eV, indirect, from the zone-boundary point k = (0.5, 0.5, −0.5) to a point near k = (0, 0.24, 0). The least direct gap is 0.89 eV, at a point near k = (0.26, 0.33, −0.58). Here k is in the reciprocal axes of the conventional cell."]}, "run_times": {"this_calculation": ["The learned potential PET-MAD, first guess at the structure, which DFT may not use (48 atoms): 20 s on 4 vCPUs (Intel Xeon).", "LDA single point, 4 runs (48 atoms): from 10 s (18 k-points, spin-polarised) to 38 s (96 k-points) on 16 vCPUs, summing to 1.7 min.", "LDA single point (48 atoms, 24 k-points, light settings): 36 s on 4 vCPUs (Intel Xeon).", "LDA relaxation (48 atoms, 36 k-points, 8 steps): 22 s on 16 vCPUs (AMD EPYC).", "LDA single point with band energies, 3 runs (48 atoms, 50 k-points): from 24 s (bands at 44 k-points) to 49 s (bands at 93 k-points) on 16 vCPUs, summing to 1.7 min.", "Together these used 64 vCPU-minutes."]}}